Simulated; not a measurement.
{"formula": "Y2AuIn", "space_group": "P4/mmm", "property": "relaxed structure and formation energy", "method": {"name": "r²SCAN", "program": "our DFT code", "known_error": "On alloys and other crystals with few anions or none in our tests, it missed measured formation enthalpies by 0.05 eV per atom and volumes by 1.5% on average. Its competing phases and elements may have used any of our builds. Put on one zero, their energies agreed within 0.13 meV per atom in nine of ten, but about one magnetic run in fifty ended in another state."}, "notes": ["A learned potential took the relaxation's first steps, and DFT finished it. No distortion of lower symmetry was looked for, except any that an order of spins or orbitals brings, so the crystal may be unstable against one.", "The values with spin–orbit coupling rest on a further run, with no atom moved. All the others leave it out. In our tests on six compounds, our DFT code and VASP differed by 0.01 eV per atom on average in the coupling's effect on the formation energy.", "The hull is built from a list of measured and predicted phases of these elements, in the same method. Most of those were relaxed by a learned potential and then loosely by DFT, which in a few left the potential's cell as it was.", "In our tests the cohesive energies of 22 transition metals missed by 0.4 eV per atom on average, and a compound carries its elements' errors in proportion.", "The states at the Fermi level are averaged over about 0.1 eV.", "The formation energy is relative to hcp Y (ferromagnetic in r²SCAN, unlike the real metal; the moments lower that metal by about 40 meV per Y atom), fcc Au and tetragonal In.", "Our list of phases has no other structure of this formula, so none was compared."], "structure": {"cell": {"a": 3.608, "c": 7.646}, "sites": [["Y", "2g", 0, 0, 0.231], ["Au", "1c", 0.5, 0.5, 0], ["In", "1d", 0.5, 0.5, 0.5]], "relaxed_in": "r²SCAN", "before_relaxation": {"source": "a calculated one from the Alexandria database", "space_group": "P4/mmm", "cell": {"a": 3.619, "c": 7.683}, "sites": [["Y", "2g", 0, 0, 0.2322], ["Au", "1c", 0.5, 0.5, 0], ["In", "1d", 0.5, 0.5, 0.5]]}}, "values": {"formation_energy_eV_per_atom": -0.768, "energy_above_hull_meV_per_atom": 27, "cohesive_energy_eV_per_atom": 4.28, "band_gap_eV": 0.0, "states_at_fermi_level_per_eV_per_atom": 0.57, "unenhanced_sommerfeld_coefficient_mJ_per_K2_per_mol_of_atoms": 1.34, "density_g_per_cm3": 8.17, "volume_Å3_per_atom": 24.88, "magnetic_order": "none", "formation_energy_with_spin_orbit_eV_per_atom": -0.783, "band_gap_with_spin_orbit_eV": 0.0, "states_at_fermi_level_with_spin_orbit_per_eV_per_atom": 0.56, "dimensions_of_bonding": 3, "is_polar": false, "nearest_neighbours_Å": {"Y–Au": 3.1, "Y–In": 3.28}, "neighbours": {"Y": "4 Au at 3.10 Å, 4 In at 3.28 Å and 5 Y (1 at 3.53 and 4 at 3.61 Å)", "Au": "8 Y at 3.10 Å and 4 Au at 3.61 Å", "In": "8 Y at 3.28 Å and 4 In at 3.61 Å"}, "shortest_distances_of_other_pairs_Å": {"Au–In": 3.82}, "lowest_mixture_of_other_formulas": [{"formula": "Y5Au2In4", "space_group": "Pbam", "share_of_atoms": 0.458, "formation_energy_eV_per_atom": -0.771, "structure_is_by_analogy": true}, {"formula": "YAu", "space_group": "Cmcm", "share_of_atoms": 0.333, "formation_energy_eV_per_atom": -0.957, "structure_is_from": "the Materials Project"}, {"formula": "Y3In2", "space_group": "I4/mcm", "share_of_atoms": 0.208, "formation_energy_eV_per_atom": -0.592, "structure_is_by_analogy": true}], "energy_above_that_mixture_meV_per_atom": 27}, "notes_on_the_results": {"notes": ["The relaxed crystal is itself among the listed phases, one from Alexandria.", "No lower state came from starting with parallel or opposed spins. The first, coarse run had moments, which died in the relaxation."]}, "run_times": {"relaxation_and_ground_state": ["The learned potential PET-MAD, first guess at the structure, which DFT may not use (4 atoms): 14 s on 4 vCPUs (AMD EPYC).", "Our DFT code, r²SCAN single point, 11 runs: from 6 s (4 atoms, 392 k-points, light settings) to 26 s (8 atoms, 196 k-points, spin-polarised, light settings) on 4 vCPUs (AMD EPYC), summing to 2.2 min.", "Our DFT code, r²SCAN relaxation, 2 runs (4 atoms, 384 k-points, spin-polarised, 5 steps): 18 to 21 s each on 4 vCPUs (AMD EPYC).", "Our DFT code, r²SCAN relaxation (4 atoms, 1,944 k-points, 5 steps): 11 s on 16 vCPUs (AMD EPYC).", "Our DFT code, r²SCAN single point with band energies (4 atoms, 432 k-points, bands at 205 k-points): 12 s on 4 vCPUs (AMD EPYC).", "Our DFT code, r²SCAN single point with density of states (4 atoms, 1,600 k-points): 17 s on 4 vCPUs (AMD EPYC).", "Our DFT code, r²SCAN+SOC single point with density of states (4 atoms, 1,600 k-points): 18 s on 16 vCPUs (AMD EPYC).", "Together these used 22 vCPU-minutes."]}}